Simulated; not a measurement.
{"material": "amorphous Si₅₂Ti₂₅B₁₄Ge₉ oxide", "family": "silicate glasses and oxynitrides", "design": {"base": "Si", "second": "Ge", "second_percent": 9, "third": "B", "third_percent": 14, "fourth": "Ti", "fourth_percent": 25, "nitrogen": 0}, "nominal_atomic_percent": {"B": 4.78, "Ge": 3.07, "O": 65.87, "Si": 17.75, "Ti": 8.53}, "method": "One cell of this glass, which learned potentials quenched from the melt and DFT then relaxed. One cell's values scatter about the glass's. Springs kept the hot anions from pairing. So fast a quench leaves more disorder than a real glass has, and the composition may really crystallise or unmix. VASP then calculated the cells in r²SCAN+rVV10 at one k-point, without spin. A cell counts as relaxed if no force is over 0.15 eV/Å. A learned potential proposes how the ions follow a strain or a field, and directions in which it slides are pinned. That can leave one cell's modulus a fifth too high. The moduli are Voigt's averages, an upper bound. Neighbours are counted within 1.32 times the cation's usual distance to its three nearest anions, and their means are over the cations. The mean bond length averages each kind of bond's median. The formation energy is from the elements' crystals and molecules, whose runs had their own cutoff and k-meshes, with no correction. The electrons' responses are plain r²SCAN's. The spectrum is of independent electrons on a finer mesh, with the empty bands raised by HSE06's shift. Tauc's line is fitted where α is 30,000 to 200,000 per cm, and no gap is given where it ends well below the cells' lowest transitions. The index is at 633 nm, from ε∞ in a finite field, with that spectrum's dispersion.", "check_against_measurements": {"summary": "Against measurements on dense films and bulk glasses of oxides and oxynitrides, this method's mean error, and its root-mean-square error in a change, were: density 1% low and 5% (45 cases); Young's modulus 18% low and 21% (29 cases); index 1% high and 3% (34 cases); dielectric constant κ 3% low and 37% (76 cases); Tauc gap 13% low and 23% (31 cases, and 1 with no value). Over amorphous materials of all sorts, they were 1% high and 2% for 50 bond lengths, and 1% high and 13% for 53 coordination numbers. No formation energy or thermal conductivity was compared.", "properties": {"density": {"bar": "met", "least_change_taken_as_resolved": "12%"}, "Young's modulus": {"bar": "missed, with an error in a change of 21% (23% among films), against a bar of 11% and 64% for predicting no change", "least_change_taken_as_resolved": "26%"}, "refractive index": {"bar": "missed, with an error in a change of 4.1% among films, against a bar of 3.5% and 19% for predicting no change", "least_change_taken_as_resolved": "7%"}, "dielectric constant κ": {"bar": "missed, with an error in a change of 37% (45% among films), against a bar of 15% and 90% for predicting no change", "least_change_taken_as_resolved": "57%"}, "Tauc gap": {"bar": "missed, with an error in a change of 23%, against a bar of 9% and 39% for predicting no change", "least_change_taken_as_resolved": "26%"}, "mean bond length": {"bar": "missed, with an error in a change of 2.7% among films, against a bar of 2% and 22% for predicting no change", "least_change_taken_as_resolved": "4%"}, "mean coordination number": {"bar": "missed, with an error in a change of 13% (15% among films), against a bar of 10% and 69% for predicting no change", "least_change_taken_as_resolved": "17%"}}}, "atoms_in_the_cell": {"B": 4, "Ge": 3, "O": 66, "Si": 18, "Ti": 9}, "density_g_per_cm3": 2.699, "youngs_modulus_gpa": 55.865, "mean_coordination": 3.971, "mean_bond_length_angstrom": 1.671, "formation_energy_ev_per_atom": -2.871, "bulk_modulus_gpa": 34.937, "shear_modulus_gpa": 22.645, "failures": [], "structure_from_the_learned_potential": {"cubic_cell_side_angstrom": 11.137, "positions_angstrom": {"B": [[4.727, 4.088, 4.264], [1.742, 3.488, 9.379], [2.277, 5.303, 10.945], [5.2, 8.314, 6.315]], "Ge": [[5.318, 8.097, 3.613], [2.282, 4.727, 5.301], [9.405, 8.642, 1.443]], "O": [[5.202, 3.59, 5.454], [6.356, 6.718, 3.678], [3.952, 0.855, 10.363], [10.641, 9.89, 1.05], [1.907, 8.749, 1.173], [6.128, 10.99, 0.431], [1.256, 3.622, 4.424], [0.677, 4.114, 8.812], [4.573, 2.388, 8.292], [4.512, 8.001, 5.164], [7.979, 2.683, 5.801], [1.222, 0.85, 2.443], [10.339, 7.122, 1.194], [8.238, 8.438, 0.156], [10.63, 4.373, 2.508], [8.801, 9.247, 2.96], [7.151, 6.808, 9.395], [10.022, 10.37, 9.132], [1.906, 7.53, 3.607], [9.057, 0.76, 7.258], [4.136, 9.402, 10.914], [10.06, 6.23, 9.694], [0.716, 0.084, 7.429], [1.286, 10.732, 10.45], [10.018, 4.198, 5.139], [5.247, 9.627, 6.659], [6.038, 9.667, 3.407], [2.572, 4.136, 10.255], [7.92, 3.73, 2.754], [5.948, 7.279, 0.542], [0.483, 8.208, 10.315], [10.311, 2.047, 3.63], [5.657, 10.612, 9.064], [8.831, 6.275, 3.321], [3.273, 0.162, 7.858], [10.354, 1.681, 0.829], [3.647, 4.935, 4.218], [7.698, 9.724, 7.847], [5.295, 3.739, 3.08], [4.107, 8.005, 2.324], [9.068, 4.335, 7.596], [2.067, 0.537, 5.106], [11.074, 10.446, 3.878], [6.51, 0.705, 6.784], [1.533, 6.208, 5.815], [6.539, 1.419, 3.538], [6.474, 2.343, 1.143], [3.244, 6.097, 0.291], [8.145, 1.366, 10.521], [5.824, 7.367, 7.058], [8.158, 7.998, 5.195], [8.29, 0.005, 4.924], [2.927, 4.141, 6.829], [2.661, 9.997, 3.328], [9.953, 9.53, 6.578], [0.963, 5.631, 0.002], [10.443, 1.937, 9.354], [8.242, 0.401, 1.828], [8.046, 5.798, 0.626], [9.364, 3.783, 10.662], [7.709, 5.348, 5.544], [10.846, 7.8, 4.813], [4.572, 7.198, 9.349], [5.575, 5.049, 8.113], [1.859, 8.88, 6.01], [2.014, 2.141, 9.081]], "Si": [[7.768, 6.597, 4.501], [1.292, 7.637, 5.111], [4.939, 10.713, 10.5], [1.48, 11.029, 3.742], [2.598, 8.568, 2.61], [7.231, 0.998, 0.658], [9.195, 10.336, 7.745], [11.034, 6.8, 10.86], [0.844, 9.448, 0.161], [9.545, 2.176, 10.67], [8.683, 4.139, 6.028], [3.483, 1.385, 8.913], [7.401, 7.048, 10.992], [7.95, 1.115, 6.14], [6.566, 2.831, 2.691], [6.27, 10.455, 7.61], [5.809, 6.602, 8.488], [10.854, 3.574, 3.901]], "Ti": [[10.542, 0.766, 2.38], [4.297, 7.57, 11.105], [4.66, 3.797, 7.182], [0.285, 0.414, 9.127], [2.153, 10.625, 6.582], [8.968, 5.045, 2.033], [10.07, 4.512, 9.094], [7.327, 10.911, 3.365], [9.643, 9.094, 4.863]]}}, "structure_relaxed_by_dft": {"cubic_cell_side_angstrom": 11.151, "positions_angstrom": {"B": [[4.744, 4.098, 4.289], [1.71, 3.507, 9.318], [2.22, 5.34, 10.892], [5.24, 8.311, 6.331]], "Ge": [[5.322, 8.108, 3.618], [2.286, 4.728, 5.327], [9.403, 8.676, 1.446]], "O": [[5.21, 3.601, 5.488], [6.373, 6.735, 3.656], [3.934, 0.851, 10.366], [10.628, 9.929, 1.022], [1.879, 8.8, 1.225], [6.121, 11.046, 0.435], [1.264, 3.616, 4.449], [0.609, 4.091, 8.765], [4.582, 2.347, 8.273], [4.54, 7.997, 5.182], [8.018, 2.674, 5.82], [1.204, 0.817, 2.432], [10.359, 7.17, 1.195], [8.208, 8.437, 0.188], [10.652, 4.387, 2.527], [8.805, 9.274, 2.972], [7.175, 6.794, 9.421], [10.077, 10.318, 9.141], [1.917, 7.533, 3.625], [9.096, 0.733, 7.286], [4.154, 9.407, 10.958], [10.027, 6.328, 9.686], [0.675, 0.071, 7.382], [1.319, 10.741, 10.477], [10.034, 4.21, 5.146], [5.294, 9.624, 6.678], [6.053, 9.681, 3.424], [2.545, 4.204, 10.16], [7.96, 3.759, 2.821], [5.944, 7.208, 0.553], [0.53, 8.221, 10.339], [10.338, 2.043, 3.652], [5.65, 10.614, 9.083], [8.864, 6.333, 3.333], [3.236, 0.128, 7.887], [10.319, 1.762, 0.867], [3.651, 4.935, 4.241], [7.721, 9.729, 7.895], [5.338, 3.751, 3.112], [4.112, 8.022, 2.33], [9.04, 4.385, 7.587], [2.035, 0.554, 5.112], [11.077, 10.439, 3.882], [6.551, 0.698, 6.814], [1.537, 6.214, 5.835], [6.589, 1.421, 3.538], [6.561, 2.378, 1.158], [3.144, 6.177, 0.251], [8.172, 1.343, 10.523], [5.866, 7.355, 7.069], [8.141, 8.033, 5.206], [8.323, 11.151, 4.945], [2.931, 4.15, 6.864], [2.669, 10.006, 3.374], [9.963, 9.507, 6.581], [0.886, 5.608, 11.103], [10.507, 1.839, 9.395], [8.264, 0.383, 1.828], [8.109, 5.782, 0.627], [9.365, 3.775, 10.553], [7.71, 5.351, 5.516], [10.844, 7.786, 4.8], [4.598, 7.226, 9.353], [5.589, 5.046, 8.144], [1.831, 8.893, 6.007], [2.012, 2.157, 9.052]], "Si": [[7.775, 6.625, 4.504], [1.278, 7.639, 5.12], [4.935, 10.731, 10.521], [1.465, 11.03, 3.75], [2.606, 8.583, 2.635], [7.26, 1.005, 0.659], [9.227, 10.315, 7.764], [11.025, 6.835, 10.864], [0.846, 9.471, 0.178], [9.566, 2.173, 10.65], [8.686, 4.151, 6.019], [3.469, 1.377, 8.908], [7.411, 7.021, 11.025], [7.992, 1.107, 6.168], [6.611, 2.849, 2.716], [6.296, 10.463, 7.641], [5.835, 6.604, 8.503], [10.875, 3.574, 3.919]], "Ti": [[10.541, 0.79, 2.37], [4.308, 7.569, 11.106], [4.67, 3.797, 7.21], [0.324, 0.351, 9.121], [2.129, 10.64, 6.575], [8.995, 5.073, 2.084], [10.054, 4.614, 9.068], [7.355, 10.915, 3.386], [9.656, 9.098, 4.862]]}}, "run_times": ["melt and quench on the learned potential PET-MAD-S 1.6 (with VASP's single points, to correct its pressure), 6 runs (99 to 102 atoms): 3,708 to 4,432 s each on 4 vCPUs (Intel Xeon).", "r²SCAN+rVV10 relaxation in VASP, 6 runs (99 to 102 atoms): 488 to 2,648 s each on 16 vCPUs (AMD EPYC, Intel Xeon).", "r²SCAN response to a field in VASP, 4 runs (99 to 102 atoms): 1,900 to 2,321 s each on 16 vCPUs (AMD EPYC).", "r²SCAN response to a field in VASP (again, by damped steps, as the Born charges had missed their sum rule), 2 runs (100 to 102 atoms): 1,463 to 2,174 s each on 16 vCPUs (AMD EPYC, Intel Xeon).", "r²SCAN+rVV10 force constants in VASP, 4 runs (99 to 102 atoms): 992 to 2,280 s each on 16 vCPUs (AMD EPYC, Intel Xeon).", "r²SCAN+rVV10 elastic constants in VASP, 6 runs (99 to 102 atoms): 1,369 to 2,882 s each on 16 vCPUs (AMD EPYC, Intel Xeon).", "HSE06 levels in VASP, 4 runs (99 to 102 atoms): 214 to 334 s each on 16 vCPUs (AMD EPYC, Intel Xeon).", "r²SCAN optical spectrum in VASP, 4 runs (99 to 102 atoms): 715 to 989 s each on 16 vCPUs (AMD EPYC)."]}